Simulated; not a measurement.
{"step": "Al(C2H5)2(EtCp)* → Al(C2H5)2* + (EtCp)*", "abbreviations": {"EtCp": "ethylcyclopentadienyl, C7H9"}, "face": "RuAl(100)", "about": "Part of a network of reactions for the thermal atomic layer deposition of RuAl on itself. The slab was cut from the crystal at rev-vdW-DF2's lattice (a = 2.993 Å), and is 8.8 Å thick, with its lowest 57% of atoms held and Al outermost. In rev-vdW-DF2 it had the lowest surface energy of 8 endings of 5 low-index faces that aren't polar, each in its smallest cell, at chemical potentials midway between those of the film's equilibria with its two neighbouring solids. In rev-vdW-DF2's tests of this slab with Cl, CO and an adatom, a finer k-mesh than the energies' moved an energy of adsorption by up to 0.02 eV (0.9%), a wider cell (where the site was the same) by 0.02 eV (0.9%), and more held layers by 0.02 eV (1.2%), where the percentages are of those energies' mean size.", "method": "Plane-wave PAW DFT in our DFT code. rev-vdW-DF2 made the structures and vibrations, from starts that learned potentials proposed, and r²SCAN+rVV10, optB88-vdW and RPBE are single points on those structures. optB88-vdW is close kin to rev-vdW-DF2, so their agreement shows little, and RPBE has no dispersion, so it binds large fragments too weakly. A star marks what is adsorbed. Each fragment is alone in its cell on a clean face, where a film that grows is crowded and rough. Energies are electronic, with no zero-point energy unless they say so. The slab is Al72Ru54, with its lowest 72 atoms held, in a cell of 1.61 nm² by 27.5 Å, with a dipole correction. Its k-mesh is 2×2 shifted for structures and 3×3 for energies, which are extrapolated from a Gaussian smearing of 0.2 eV. Each energy had a search for lower electronic states. rev-vdW-DF2's also tested for a magnet, and the other methods have spin only where it found one. Wavenumbers are with the slab held still, so by the reduced mass the stretch of a bond to one of its atoms is too low, by up to about half where that atom is much the lighter. Reactants and products are each at their lowest found, and apart, from runs that aren't among those timed here. Free molecules and solids were relaxed in rev-vdW-DF2 too, in cells and meshes of their own, and each method has one cutoff for them and the slab. Atoms count as bonded within 1.22 times the sum of their covalent radii plus 0.1 Å, and hollows of different stacking aren't told apart.", "search": "The learned potential PET-MAD began 32 scans, and refined the lowest, which it also tried at 24 other places. Another learned potential climbed from 32 copies of the lowest tops. A second search began from a low pose of Al(C2H5)2(EtCp)* that DFT had relaxed. DFT tried 4 of the lowest paths, and a lower one may exist. Moves between sites and conformers are taken to be faster than the step. One calculator jumped between all these structures, which is the likely cause of any warning on its trajectory's energy.", "known_errors": ["Against 15 barriers of small molecules on Ru, Rh, Ir and NiAl, derived from measurements (three are those of functionals that match molecular beams, one of them RPBE), the mean absolute error was 0.41 eV (46% of the mean size) in rev-vdW-DF2, 0.50 (55%) in r²SCAN+rVV10, 0.35 (39%) in optB88-vdW and 0.16 (18%) in RPBE. On average rev-vdW-DF2 put the 7 from the gas 0.56 eV (77%) too low, the 5 splittings on the surface 0.29 eV (31%) too low and the 3 recombinations 0.28 eV (22%) too high. In rev-vdW-DF2, 29 differences between them of over 0.2 eV (0.87 on average) were 58% off, and 86% had the right sign. So rev-vdW-DF2 missed our pass mark (0.2 eV and 25%, with differences under 50% off and 85% right in sign). RPBE met it. Trends between faces are barely tested. No measured case had a halogen, a precursor or a large ligand, or was on Mo or a silicide.", "In all 26 whole reactions that were checked against tabulated enthalpies (of metal halides, carbonyls and RuO₄), all four methods put the way from the gaseous precursor to the film too far uphill, by a mean 1.6 to 1.9 eV a molecule (47% to 57% of the mean size). Their spread doesn't show this error, and how it's shared among the steps is unknown.", "A random 162 steps were searched again on PET-MAD alone, about three times as hard and from another seed. In rev-vdW-DF2 its top was over 0.1 eV lower (about 14% of a typical barrier) in 24, and that much higher in 11. Only 10 of the lower ones were converged saddles that lead to the products, and those were at most 0.5 eV lower.", "As a test of the program alone, VASP made r²SCAN+rVV10 single points on the same structures for 1099 steps of smaller fragments without spin. Its barriers differed from our DFT code's by a mean 0.004 eV (0.6% of their mean size), and by at most 0.03."], "outcome": "On the lowest proposed path DFT found no saddle, and its products relaxed straight back to the reactants. The path may rise further, so the barrier is a lower bound for it. The top is no stationary point: DFT relaxed it with its reacting coordinates held where PET-MAD's path was highest, and with springs on any other bond within the adsorbate that was about to part.", "top_above_the_reactants_eV": {"r²SCAN+rVV10": 0.13, "optB88-vdW": 0.05, "RPBE": 0.04}, "top_above_the_free_molecule_eV": {"r²SCAN+rVV10": -1.73, "optB88-vdW": -1.93, "RPBE": 0.02, "signs": "too near zero to tell"}, "reaction_energy_eV": {"rev-vdW-DF2": 0.21, "r²SCAN+rVV10": 0.18, "optB88-vdW": 0.23, "RPBE": -0.21, "range": "0.44 eV, 212% of their mean size (0.05 eV without RPBE)", "signs": "differ, but only by RPBE's"}, "rates": {"about": "By transition-state theory, at kT/h over the highest in free energy of the top and the two sides, with no tunnelling, diffusion or count of equivalent paths. Where two fragments meet, a constant is per site, and is to be multiplied by both coverages. The adsorbate's atoms vibrate harmonically on a rigid slab, with imaginary modes and those under 50 cm⁻¹ raised to that, which understates the entropy of what is loosely bound.", "°C": [200, 300, 400], "forward": {"rev-vdW-DF2_zero_point_change_to_the_top_eV": -0.01, "rev-vdW-DF2_prefactor_over_the_top_at_300_°C_per_s": "1.5e+12", "log10_rate_constant_per_s": {"rev-vdW-DF2": [11.5, 11.6, 11.7], "r²SCAN+rVV10": [10.8, 11.1, 11.2], "optB88-vdW": [11.7, 11.8, 11.9], "RPBE": [11.8, 11.9, 11.9], "range": [1.0, 0.8, 0.7], "range_without_RPBE": [0.9, 0.7, 0.7]}}, "backward": {"rev-vdW-DF2_zero_point_change_to_the_top_eV": -0.04, "rev-vdW-DF2_prefactor_over_the_top_at_300_°C_per_s": "3.7e+10", "log10_rate_constant_per_s": {"rev-vdW-DF2": [12.5, 12.2, 11.9], "r²SCAN+rVV10": [11.5, 11.3, 11.2], "optB88-vdW": [12.9, 12.5, 12.2], "RPBE": [8.3, 8.7, 8.9], "range": [4.6, 3.8, 3.3], "range_without_RPBE": [1.4, 1.2, 1.0]}}, "from_the_gas": {"about": "Of an ideal gas that is trapped at every collision, and then either leaves or takes this step, on 15 sites a nm².", "collisions_per_site_and_s_at_10_Pa": [6000.0, 5500.0, 5100.0], "log10_chance_per_collision": {"rev-vdW-DF2": [0.0, 0.0, 0.0], "r²SCAN+rVV10": [0.0, 0.0, 0.0], "optB88-vdW": [0.0, 0.0, 0.0], "RPBE": [-8.0, -8.0, -7.9], "range": [8.0, 8.0, 7.9], "range_without_RPBE": [0.0, 0.0, 0.0]}}}, "in_rev-vdW-DF2": {"apart": {"Al(C2H5)2(EtCp)*": "Al to 3 Al and 1 Ru; C to 1 Al (×4)", "Al(C2H5)2*": "Al to 4 Al and 1 Ru; C to 1 Al", "(EtCp)*": "C to 1 Al"}, "along_the_path": {"before": {"eV_against_the_top_on_the_structures_mesh": -0.07, "parting_Al1–C26_Å": 2.42, "bonded": "Al to 3 Al and 1 Ru; C to 1 Al (×4)"}, "top": {"eV_against_the_top_on_the_structures_mesh": 0.0, "parting_Al1–C26_Å": 3.01, "bonded": "Al to 4 Al and 1 Ru; C to 1 Al (×5)"}}, "at_the_top": {"bonds_to_the_slab_Å": {"Al1–Ru(s)": [2.53], "Al1–Al(s)": [2.58, 2.68, 2.92, 2.98], "C9–Al(s)": [2.35], "C24–Al(s)": [2.13], "C26–Al(s)": [2.09], "C28–Al(s)": [2.09], "C30–Al(s)": [2.53]}, "own_bonds_Å": {"Al1–C2": 2.0, "C2–C5": 1.53, "Al1–C9": 2.11, "C9–C12": 1.54, "C16–C20": 1.53, "C20–C23": 1.5, "C23–C24": 1.47, "C24–C26": 1.56, "C26–C28": 1.58, "C23–C30": 1.38, "C28–C30": 1.5}, "bader_charge_e": -1.69, "bader_charges_e": {"Al1": 1.96, "C2": -0.64, "C5": 0.02, "C9": -0.8, "C12": 0.02, "C16": 0.02, "C20": 0.04, "C23": -0.08, "C24": -0.52, "C26": -0.61, "C28": -0.55, "C30": -0.26}, "work_function_eV": {"clean": 3.39, "with_it": 3.4}, "d_band_centre_of_the_bonded_atoms_when_clean_eV": -1.23, "largest_move_of_a_slab_atom_Å": 0.42, "wavenumbers_cm-1": "61 67 77 83 87 97 107 111 135 138 153 158 171 182 198 231 238 250 276 288 305 315 399 436 440 502 519 556 573 593 601 689 740 755 785 835 867 877 893 902 930 938 941 968 974 985 989 1020 1038 1053 1099 1149 1164 1169 1194 1203 1210 1213 1236 1262 1338 1354 1357 1359 1372 1391 1395 1426 1436 1442 1447 1449 1453 1496 2853 2854 2864 2874 2897 2897 2903 2910 2912 2918 2928 2940 2942 2964 2976 2984 2996 3009 3065"}}, "notes": ["Whatever has over nine atoms other than H is in a wider cell than the rest. Each energy is taken against its own cell's clean slab.", "No barrier was sought between the gas and its adsorbed state.", "In rev-vdW-DF2, r²SCAN+rVV10, optB88-vdW the top lies below the reactants or the products, so the barrier is only the rise to the higher of those."], "doubts": ["Some of these results are doubtful; see the notes after them."], "notes_on_the_results": {"doubts": ["Al(C2H5)2(EtCp)* has a ring that lies on the slab, and holds its Al by only one carbon, so it's well on the way to splitting."]}, "run_times": ["a search for a fragment's poses with the learned potential PET-MAD (157 atoms): 1,747 s on 16 vCPUs (AMD EPYC).", "a search for a step's saddles with the learned potential PET-MAD, 2 runs (157 atoms): 1,111 to 2,995 s each on 16 vCPUs (AMD EPYC, Intel Xeon 6975P-C).", "rev-vdW-DF2 search for a saddle and its ends in our DFT code, with the learned potential PET-MAD choosing the steps, 3 runs (157 atoms): 1,004 to 3,073 s each on 16 vCPUs (AMD EPYC, AMD EPYC 9755).", "rev-vdW-DF2 relaxation of a slab in our DFT code (126 atoms): 84 s on 16 vCPUs (AMD EPYC).", "rev-vdW-DF2 single point on a slab in our DFT code, with a search for lower electronic states, 3 runs (126 to 157 atoms): 52 to 578 s each on 16 vCPUs (AMD EPYC, AMD EPYC 9755).", "r²SCAN+rVV10 single point on a slab in our DFT code, with a search for lower electronic states, 2 runs (126 to 157 atoms): 325 to 949 s each on 16 vCPUs (AMD EPYC, AMD EPYC 9755).", "optB88-vdW single point on a slab in our DFT code, with a search for lower electronic states, 2 runs (126 to 157 atoms): 91 to 195 s each on 16 vCPUs (AMD EPYC, AMD EPYC 9755).", "RPBE single point on a slab in our DFT code, with a search for lower electronic states, 2 runs (126 to 157 atoms): 63 to 157 s each on 16 vCPUs (AMD EPYC, AMD EPYC 9755).", "searches for saddles and their ends with a learned potential, and not DFT (157 atoms): 12 s on one shared H100.", "rev-vdW-DF2 force constants of an adsorbate by finite differences in our DFT code, 6 runs (157 atoms): 1,818 to 3,092 s each on 16 vCPUs (AMD EPYC 9755, Intel Xeon Platinum 8375C)."]}